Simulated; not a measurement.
{"formula": "NbTcSi", "space_group": "P-62m", "property": "relaxed structure and formation energy", "method": {"name": "r²SCAN", "program": "dft", "known_error": "On alloys and other crystals with few anions or none in our tests, it missed measured formation enthalpies by 0.05 eV per atom and volumes by 1.5% on average. Its competing phases and elements may have used any of our builds. Put on one zero, their energies agreed within 0.13 meV per atom in nine of ten, but about one magnetic run in fifty ended in another state."}, "notes": ["A learned potential took the relaxation's first steps, and DFT finished it. No distortion of lower symmetry was looked for, except any that an order of spins or orbitals brings, so the crystal may be unstable against one.", "The hull is built from a list of measured and predicted phases of these elements, in the same method. Most of those were relaxed by a learned potential and then loosely by DFT, which in a few left the potential's cell as it was.", "In our tests the cohesive energies of 22 transition metals missed by 0.4 eV per atom on average, and a compound carries its elements' errors in proportion.", "The density takes Tc's mass number as 98.", "The states at the Fermi level are averaged over about 0.1 eV.", "A label such as Si1 counts that element's sites, in the structure's order.", "The formation energy is relative to bcc Nb, hcp Tc and diamond Si.", "Technetium has no stable isotope, so this crystal is radioactive."], "structure": {"cell": {"a": 6.826, "c": 3.289}, "sites": [["Nb", "3f", 0.4024, 0, 0], ["Tc", "3g", 0.7423, 0, 0.5], ["Si", "1a", 0, 0, 0], ["Si", "2d", "1/3", "2/3", 0.5]], "relaxed_in": "r²SCAN", "before_relaxation": {"source": "a calculated one from the Open Quantum Materials Database", "space_group": "P-62m", "cell": {"a": 6.876, "c": 3.294}, "sites": [["Nb", "3f", 0.4029, 0, 0], ["Tc", "3g", 0.7417, 0, 0.5], ["Si", "1a", 0, 0, 0], ["Si", "2d", "1/3", "2/3", 0.5]]}}, "values": {"formation_energy_eV_per_atom": -0.684, "energy_above_hull_meV_per_atom": 0, "cohesive_energy_eV_per_atom": 6.47, "band_gap_eV": 0.0, "states_at_fermi_level_per_eV_per_atom": 0.79, "unenhanced_sommerfeld_coefficient_mJ_per_K2_per_mol_of_atoms": 1.86, "density_g_per_cm3": 8.22, "volume_Å3_per_atom": 14.75, "magnetic_order": "none", "dimensions_of_bonding": 3, "is_polar": false, "nearest_neighbours_Å": {"Tc–Si": 2.41, "Nb–Si": 2.65}, "neighbours": {"Nb": "5 Si (4 at 2.65 and 1 at 2.75 Å), 6 Tc (2 at 2.84 and 4 at 2.92 Å) and 2 Nb at 3.29 Å", "Tc": "4 Si (2 at 2.41 and 2 at 2.57 Å), 6 Nb (2 at 2.84 and 4 at 2.92 Å) and 2 Tc at 3.05 Å", "Si1": "6 Tc at 2.41 Å and 3 Nb at 2.75 Å", "Si2": "3 Tc at 2.57 Å and 6 Nb at 2.65 Å"}, "shortest_distances_of_other_pairs_Å": {"Si–Si": 3.29}, "lowest_mixture_of_other_formulas": [{"formula": "NbTc2Si", "space_group": "Fm-3m", "share_of_atoms": 0.5, "formation_energy_eV_per_atom": -0.496, "structure_is_from": "the Materials Project"}, {"formula": "Nb5Si3", "space_group": "I4/mcm", "share_of_atoms": 0.333, "formation_energy_eV_per_atom": -0.738, "structure_is_from": "the Materials Project"}, {"formula": "TcSi", "space_group": "P2_13", "share_of_atoms": 0.167, "formation_energy_eV_per_atom": -0.523, "structure_is_from": "the Materials Project"}], "energy_above_that_mixture_meV_per_atom": -102}, "notes_on_the_results": {"notes": ["Learned potentials relaxed some other structures of this formula and put them higher, and DFT didn't calculate them, so one may still be lower. The nearest is in space group Ima2, and is estimated to lie about 10 meV per atom higher.", "The relaxed crystal is itself among the listed phases, one built by analogy with a form of NbReSi.", "No lower state came from starting with parallel or opposed spins."]}, "run_times": {"relaxation_and_ground_state": ["The learned potential PET-MAD, first guess at the structure, which DFT may not use (9 atoms): 11 s on 4 vCPUs (AMD EPYC).", "r²SCAN single point, 11 runs: from 13 s (9 atoms, 275 k-points, light settings) to 48 s (18 atoms, 150 k-points, spin-polarised, light settings) on 4 vCPUs (Intel Xeon), summing to 4.8 min.", "r²SCAN single point, 3 runs (18 atoms, spin-polarised, light settings): from 21 s (216 k-points) to 32 s (198 k-points) on 16 vCPUs (Intel Xeon), summing to 83 s.", "r²SCAN relaxation (9 atoms, 396 k-points, 7 steps): 20 s on 4 vCPUs (Intel Xeon).", "r²SCAN single point with band energies (9 atoms, 432 k-points, bands at 162 k-points): 16 s on 16 vCPUs (Intel Xeon).", "Together these used 48 vCPU-minutes."]}}